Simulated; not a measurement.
{"formula": "LaGaGe2O7", "space_group": "P2_1/c", "property": "band gap", "method": {"name": "HSE06, without phonons or spin–orbit coupling, but for the values that name the coupling", "program": "dft", "known_error": "In our tests on crystals other than halides to which it gave 4 to 6 eV, HSE06 missed 14 measured band gaps by 0.4 eV on average, nearly always too narrow, and 28 edges of absorption by as much, either way."}, "notes": ["Coordinates of k are in the reciprocal axes of the conventional cell."], "structure": {"cell": {"a": 7.344, "b": 6.64, "c": 13.01, "beta": 117.52}, "sites": [["La", "4e", 0.2389, 0.1454, 0.4761], ["Ga", "4e", 0.216, 0.104, 0.7323], ["Ge", "4e", 0.21, 0.6566, 0.453], ["Ge", "4e", 0.2985, 0.5915, 0.7172], ["O", "4e", 0.0063, 0.668, 0.9168], ["O", "4e", 0.1584, 0.6838, 0.1856], ["O", "4e", 0.2017, 0.0498, 0.8682], ["O", "4e", 0.223, 0.1067, 0.2775], ["O", "4e", 0.2482, 0.5066, 0.5745], ["O", "4e", 0.4072, 0.6803, 0.9792], ["O", "4e", 0.4358, 0.1269, 0.6988]], "relaxed_in": "r²SCAN", "starting_structure": "a calculated one from the Materials Project"}, "values": {"band_gap_eV": 4.94, "gap_type": "indirect", "valence_top_at": "zone-boundary point k = (0.5, 0, 0)", "conduction_bottom_at": "Γ", "least_direct_gap_eV": 5.13, "least_direct_gap_at": "Γ", "band_gap_with_spin_orbit_eV": 4.95}, "ground_state": {"method": "r²SCAN", "program": "dft", "energy_above_hull_meV_per_atom": 4, "band_gap_eV": 3.76, "magnetic_order": "none"}, "notes_on_the_results": {"notes": ["The gap with spin–orbit coupling is HSE06's, plus the 0.01 eV that the coupling adds to the gap in r²SCAN on this structure."]}, "run_times": {"this_property": ["HSE06 single point with band energies (44 atoms, 12 k-points, bands at 6 k-points): 45 s on 16 vCPUs (AMD EPYC).", "r²SCAN+SOC single point with band energies (44 atoms, 18 k-points, with a search for the band edges over many further k-points): 45 s on 16 vCPUs (AMD EPYC).", "Together these used 24 vCPU-minutes.", "Of these, the runs added for a study of the band edges with spin–orbit coupling (methods run: r²SCAN+SOC) used 12 vCPU-minutes.", "A calculation may also rest on runs that weren't added for it."]}}